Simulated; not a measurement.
{"material": "amorphous Lu₀.₅Sr₀.₅O₀.₉₁N₀.₂₃ on 4H-SiC", "family": "amorphous insulators on GaN and silicon carbide", "design": {"channel": "4H-SiC", "host": "Lu", "guest": "Sr", "share": 0.5, "nitrogen": 0.2}, "what": "one periodic stack of amorphous Lu₀.₅Sr₀.₅O₀.₉₁N₀.₂₃ and 4H-SiC(0001), with two interfaces", "formula": "Lu22Sr22C120H24N12O49Si120", "method": "Quenched from the melt with the learned potential PET-MAD, and partly relaxed in r²SCAN with the channel's inner planes held. The barriers use this stack's line-up, HSE06 edges for the channel, and dielectric-dependent PBE0 edges for the vibrating glass. The channel is two mirrored halves, whose backs are capped with hydrogen and face each other across a gap.", "check_against_measurements": {"summary": "Barriers for holes were compared with 18 photoemission values from three groups, mostly of simple oxides on GaN. A change of insulator within one group's values was 0.63 eV off, against 1.03 eV for predicting no change, but among the metal oxides alone it was hardly better than predicting no change. Barriers for electrons failed the same check (1.6 eV off, no better than no change), and oxynitrides, the interface's own dipole and the other properties are unchecked.", "properties": {"barrier for holes": {"bar": "missed, with an error in a change of 0.63 eV, where 0.5 was allowed and predicting no change gives 1.03", "least_change_taken_as_resolved": "0.65 eV"}}, "failed": {"barrier for electrons": "an error in a change of 1.63 eV, against a bar of 0.50 and 1.60 for predicting no change"}}, "known_limit": "Against 12 measured cases on GaN and SiC, ten of this method's conduction edges were within about 0.8 eV, as often high as low. MgO's was about 3 eV too low, and that of an oxide of Al and Ti 1.5 eV too high. So a change in the barrier for electrons between insulators was no better than predicting none.", "caveats": ["By our own rule, a cell is partly crystallised if its cations' strongest Bragg peak is over half a perfect crystal's. Glassy ones have 0.15 to 0.4 of it, and some lie between.", "The hybrid's gaps of these glasses can miss those of real films by about 2 eV either way. Silica's is 9.9 eV against a measured 8.9 (Afanas'ev and Stesmans, 2000), and MgO's barriers on GaN are 2.3 eV for holes and 0.1 for electrons, against a measured 1.2 and 2.8 (Supardan and colleagues, 2019)."], "quench_ps": 13.8, "partly_crystallised": false, "strongest_bragg_peak_of_the_cations": 0.418, "barriers_ev": {"electrons": 0.157, "holes": -0.283}, "r2scan_gap_at_one_k_point_ev": 0.139, "largest_force_left_ev_angstrom": 0.092, "structure_from_learned_potential": {"lattice_angstrom": [[9.228, 5.328, 0.0], [-9.228, 5.328, 0.0], [0.0, 0.0, 48.031]], "sites_fractional": [["Si", 0.9936, 0.4993, 0.5717], ["Si", 0.1619, 0.8339, 0.5712], ["Si", 0.9933, 0.0015, 0.5723], ["Si", 0.1715, 0.3347, 0.5751], ["Si", 0.3316, 0.6712, 0.5706], ["Si", 0.3305, 0.1698, 0.5644], ["Si", 0.4994, 0.5073, 0.5703], ["Si", 0.6637, 0.8393, 0.5729], ["Si", 0.5033, 0.0031, 0.5639], ["Si", 0.6601, 0.3341, 0.5732], ["Si", 0.8347, 0.6716, 0.5719], ["Si", 0.8368, 0.1729, 0.5721], ["C", 0.1626, 0.6682, 0.5579], ["C", 0.3333, 0.0018, 0.5579], ["C", 0.1624, 0.1665, 0.5581], ["C", 0.3319, 0.5035, 0.558], ["C", 0.4976, 0.8343, 0.5567], ["C", 0.498, 0.3368, 0.5575], ["C", 0.6681, 0.6726, 0.5581], ["C", 0.8305, 0.0037, 0.558], ["C", 0.6682, 0.1723, 0.558], ["C", 0.8275, 0.4999, 0.5588], ["C", 0.999, 0.8372, 0.5578], ["C", 0.0033, 0.3366, 0.5587], ["Si", 0.165, 0.6659, 0.5185], ["Si", 0.3326, 0.9994, 0.5171], ["Si", 0.165, 0.1671, 0.5181], ["Si", 0.3322, 0.5004, 0.5188], ["Si", 0.5, 0.8326, 0.5174], ["Si", 0.5005, 0.3349, 0.5177], ["Si", 0.6675, 0.6685, 0.5188], ["Si", 0.833, 0.0003, 0.5189], ["Si", 0.6683, 0.1685, 0.5179], ["Si", 0.8322, 0.5, 0.519], ["Si", 0.9989, 0.8334, 0.5186], ["Si", 0.0015, 0.3341, 0.5192], ["C", 0.1667, 0.5, 0.5051], ["C", 0.3333, 0.8333, 0.5051], ["C", 0.1667, 1.0, 0.5051], ["C", 0.3333, 0.3333, 0.5051], ["C", 0.5, 0.6667, 0.5051], ["C", 0.5, 0.1667, 0.5051], ["C", 0.6667, 0.5, 0.5051], ["C", 0.8333, 0.8333, 0.5051], ["C", 0.6667, 1.0, 0.5051], ["C", 0.8333, 0.3333, 0.5051], ["C", 0.0, 0.6667, 0.5051], ["C", 0.0, 0.1667, 0.5051], ["Si", 0.1667, 0.5, 0.4657], ["Si", 0.3333, 0.8333, 0.4657], ["Si", 0.1667, 1.0, 0.4657], ["Si", 0.3333, 0.3333, 0.4657], ["Si", 0.5, 0.6667, 0.4657], ["Si", 0.5, 0.1667, 0.4657], ["Si", 0.6667, 0.5, 0.4657], ["Si", 0.8333, 0.8333, 0.4657], ["Si", 0.6667, 1.0, 0.4657], ["Si", 0.8333, 0.3333, 0.4657], ["Si", 0.0, 0.6667, 0.4657], ["Si", 0.0, 0.1667, 0.4657], ["C", 0.1667, 0.6667, 0.4526], ["C", 0.3333, 0.0, 0.4526], ["C", 0.1667, 0.1667, 0.4526], ["C", 0.3333, 0.5, 0.4526], ["C", 0.5, 0.8333, 0.4526], ["C", 0.5, 0.3333, 0.4526], ["C", 0.6667, 0.6667, 0.4526], ["C", 0.8333, 0.0, 0.4526], ["C", 0.6667, 0.1667, 0.4526], ["C", 0.8333, 0.5, 0.4526], ["C", 0.0, 0.8333, 0.4526], ["C", 0.0, 0.3333, 0.4526], ["Si", 0.1667, 0.6667, 0.4133], ["Si", 0.3333, 0.0, 0.4133], ["Si", 0.1667, 0.1667, 0.4133], ["Si", 0.3333, 0.5, 0.4133], ["Si", 0.5, 0.8333, 0.4133], ["Si", 0.5, 0.3333, 0.4133], ["Si", 0.6667, 0.6667, 0.4133], ["Si", 0.8333, 0.0, 0.4133], ["Si", 0.6667, 0.1667, 0.4133], ["Si", 0.8333, 0.5, 0.4133], ["Si", 0.0, 0.8333, 0.4133], ["Si", 0.0, 0.3333, 0.4133], ["C", 1.0, 0.5, 0.4003], ["C", 0.1667, 0.8333, 0.4003], ["C", 0.0, 0.0, 0.4003], ["C", 0.1667, 0.3333, 0.4003], ["C", 0.3333, 0.6667, 0.4003], ["C", 0.3333, 0.1667, 0.4003], ["C", 0.5, 0.5, 0.4003], ["C", 0.6667, 0.8333, 0.4003], ["C", 0.5, 1.0, 0.4003], ["C", 0.6667, 0.3333, 0.4003], ["C", 0.8333, 0.6667, 0.4003], ["C", 0.8333, 0.1667, 0.4003], ["Si", 1.0, 0.5, 0.3609], ["Si", 0.1667, 0.8333, 0.3609], ["Si", 0.0, 0.0, 0.3609], ["Si", 0.1667, 0.3333, 0.3609], ["Si", 0.3333, 0.6667, 0.3609], ["Si", 0.3333, 0.1667, 0.3609], ["Si", 0.5, 0.5, 0.3609], ["Si", 0.6667, 0.8333, 0.3609], ["Si", 0.5, 1.0, 0.3609], ["Si", 0.6667, 0.3333, 0.3609], ["Si", 0.8333, 0.6667, 0.3609], ["Si", 0.8333, 0.1667, 0.3609], ["C", 0.1667, 0.6667, 0.3477], ["C", 0.3333, 0.0, 0.3477], ["C", 0.1667, 0.1667, 0.3477], ["C", 0.3333, 0.5, 0.3477], ["C", 0.5, 0.8333, 0.3477], ["C", 0.5, 0.3333, 0.3477], ["C", 0.6667, 0.6667, 0.3477], ["C", 0.8333, 0.0, 0.3477], ["C", 0.6667, 0.1667, 0.3477], ["C", 0.8333, 0.5, 0.3477], ["C", 0.0, 0.8333, 0.3477], ["C", 0.0, 0.3333, 0.3477], ["H", 0.1667, 0.6667, 0.3255], ["H", 0.3333, 0.0, 0.3255], ["H", 0.1667, 0.1667, 0.3255], ["H", 0.3333, 0.5, 0.3255], ["H", 0.5, 0.8333, 0.3255], ["H", 0.5, 0.3333, 0.3255], ["H", 0.6667, 0.6667, 0.3255], ["H", 0.8333, 0.0, 0.3255], ["H", 0.6667, 0.1667, 0.3255], ["H", 0.8333, 0.5, 0.3255], ["H", 0.0, 0.8333, 0.3255], ["H", 0.0, 0.3333, 0.3255], ["Si", 0.989, 0.4885, 0.9956], ["Si", 0.1671, 0.8375, 0.999], ["Si", 0.001, 0.0003, 0.9991], ["Si", 0.1692, 0.3359, 0.9983], ["Si", 0.333, 0.6672, 0.9965], ["Si", 0.3364, 0.1658, 0.0093], ["Si", 0.4969, 0.497, 0.9987], ["Si", 0.6653, 0.8331, 0.9995], ["Si", 0.5074, 0.9996, 0.9987], ["Si", 0.6621, 0.3308, 0.9989], ["Si", 0.8336, 0.6683, 0.9988], ["Si", 0.8378, 0.1726, 0.0109], ["C", 0.1621, 0.6647, 0.0102], ["C", 0.3387, 0.9986, 0.0132], ["C", 0.1675, 0.1667, 0.0127], ["C", 0.3328, 0.5, 0.0122], ["C", 0.5001, 0.8328, 0.0129], ["C", 0.5008, 0.3352, 0.0142], ["C", 0.6654, 0.6658, 0.0121], ["C", 0.8345, 0.0009, 0.013], ["C", 0.6677, 0.1684, 0.0137], ["C", 0.8295, 0.4988, 0.0119], ["C", 0.9998, 0.8351, 0.0128], ["C", 0.0069, 0.3368, 0.0141], ["Si", 0.1651, 0.6658, 0.0506], ["Si", 0.3341, 0.9981, 0.0531], ["Si", 0.1664, 0.167, 0.053], ["Si", 0.3334, 0.5008, 0.0516], ["Si", 0.4992, 0.8322, 0.0518], ["Si", 0.5011, 0.3354, 0.0534], ["Si", 0.6656, 0.666, 0.0518], ["Si", 0.8331, 0.9984, 0.0532], ["Si", 0.6659, 0.167, 0.0534], ["Si", 0.8334, 0.5006, 0.0514], ["Si", 0.9997, 0.8327, 0.0521], ["Si", 0.003, 0.3363, 0.0533], ["C", 0.1667, 0.5, 0.0654], ["C", 0.3333, 0.8333, 0.0654], ["C", 0.1667, 1.0, 0.0654], ["C", 0.3333, 0.3333, 0.0654], ["C", 0.5, 0.6667, 0.0654], ["C", 0.5, 0.1667, 0.0654], ["C", 0.6667, 0.5, 0.0654], ["C", 0.8333, 0.8333, 0.0654], ["C", 0.6667, 1.0, 0.0654], ["C", 0.8333, 0.3333, 0.0654], ["C", 0.0, 0.6667, 0.0654], ["C", 0.0, 0.1667, 0.0654], ["Si", 0.1667, 0.5, 0.1048], ["Si", 0.3333, 0.8333, 0.1048], ["Si", 0.1667, 1.0, 0.1048], ["Si", 0.3333, 0.3333, 0.1048], ["Si", 0.5, 0.6667, 0.1048], ["Si", 0.5, 0.1667, 0.1048], ["Si", 0.6667, 0.5, 0.1048], ["Si", 0.8333, 0.8333, 0.1048], ["Si", 0.6667, 1.0, 0.1048], ["Si", 0.8333, 0.3333, 0.1048], ["Si", 0.0, 0.6667, 0.1048], ["Si", 0.0, 0.1667, 0.1048], ["C", 0.1667, 0.6667, 0.118], ["C", 0.3333, 0.0, 0.118], ["C", 0.1667, 0.1667, 0.118], ["C", 0.3333, 0.5, 0.118], ["C", 0.5, 0.8333, 0.118], ["C", 0.5, 0.3333, 0.118], ["C", 0.6667, 0.6667, 0.118], ["C", 0.8333, 0.0, 0.118], ["C", 0.6667, 0.1667, 0.118], ["C", 0.8333, 0.5, 0.118], ["C", 0.0, 0.8333, 0.118], ["C", 0.0, 0.3333, 0.118], ["Si", 0.1667, 0.6667, 0.1573], ["Si", 0.3333, 0.0, 0.1573], ["Si", 0.1667, 0.1667, 0.1573], ["Si", 0.3333, 0.5, 0.1573], ["Si", 0.5, 0.8333, 0.1573], ["Si", 0.5, 0.3333, 0.1573], ["Si", 0.6667, 0.6667, 0.1573], ["Si", 0.8333, 0.0, 0.1573], ["Si", 0.6667, 0.1667, 0.1573], ["Si", 0.8333, 0.5, 0.1573], ["Si", 0.0, 0.8333, 0.1573], ["Si", 0.0, 0.3333, 0.1573], ["C", 1.0, 0.5, 0.1703], ["C", 0.1667, 0.8333, 0.1703], ["C", 0.0, 0.0, 0.1703], ["C", 0.1667, 0.3333, 0.1703], ["C", 0.3333, 0.6667, 0.1703], ["C", 0.3333, 0.1667, 0.1703], ["C", 0.5, 0.5, 0.1703], ["C", 0.6667, 0.8333, 0.1703], ["C", 0.5, 1.0, 0.1703], ["C", 0.6667, 0.3333, 0.1703], ["C", 0.8333, 0.6667, 0.1703], ["C", 0.8333, 0.1667, 0.1703], ["Si", 1.0, 0.5, 0.2097], ["Si", 0.1667, 0.8333, 0.2097], ["Si", 0.0, 0.0, 0.2097], ["Si", 0.1667, 0.3333, 0.2097], ["Si", 0.3333, 0.6667, 0.2097], ["Si", 0.3333, 0.1667, 0.2097], ["Si", 0.5, 0.5, 0.2097], ["Si", 0.6667, 0.8333, 0.2097], ["Si", 0.5, 1.0, 0.2097], ["Si", 0.6667, 0.3333, 0.2097], ["Si", 0.8333, 0.6667, 0.2097], ["Si", 0.8333, 0.1667, 0.2097], ["C", 0.1667, 0.6667, 0.2228], ["C", 0.3333, 0.0, 0.2228], ["C", 0.1667, 0.1667, 0.2228], ["C", 0.3333, 0.5, 0.2228], ["C", 0.5, 0.8333, 0.2228], ["C", 0.5, 0.3333, 0.2228], ["C", 0.6667, 0.6667, 0.2228], ["C", 0.8333, 0.0, 0.2228], ["C", 0.6667, 0.1667, 0.2228], ["C", 0.8333, 0.5, 0.2228], ["C", 0.0, 0.8333, 0.2228], ["C", 0.0, 0.3333, 0.2228], ["H", 0.1667, 0.6667, 0.2451], ["H", 0.3333, 0.0, 0.2451], ["H", 0.1667, 0.1667, 0.2451], ["H", 0.3333, 0.5, 0.2451], ["H", 0.5, 0.8333, 0.2451], ["H", 0.5, 0.3333, 0.2451], ["H", 0.6667, 0.6667, 0.2451], ["H", 0.8333, 0.0, 0.2451], ["H", 0.6667, 0.1667, 0.2451], ["H", 0.8333, 0.5, 0.2451], ["H", 0.0, 0.8333, 0.2451], ["H", 0.0, 0.3333, 0.2451], ["N", 0.4095, 0.949, 0.8782], ["Lu", 0.7664, 0.0191, 0.6355], ["O", 0.8902, 0.1625, 0.671], ["N", 0.6529, 0.8924, 0.8413], ["O", 0.8341, 0.8282, 0.7291], ["N", 0.2381, 0.2742, 0.7793], ["O", 0.7019, 0.842, 0.7833], ["Lu", 0.527, 0.9592, 0.6954], ["N", 0.1893, 0.3353, 0.6101], ["N", 0.4741, 0.6833, 0.8992], ["O", 0.3238, 0.792, 0.6823], ["O", 0.7166, 0.0463, 0.7299], ["O", 0.9859, 0.496, 0.6057], ["O", 0.0788, 0.7154, 0.9133], ["Lu", 0.1661, 0.5073, 0.6242], ["Sr", 0.4131, 0.4646, 0.8635], ["Sr", 0.1533, 0.4968, 0.9316], ["Sr", 0.288, 0.6756, 0.8597], ["Lu", 0.1144, 0.7692, 0.8123], ["O", 0.1512, 0.487, 0.6671], ["O", 0.4937, 0.4826, 0.9648], ["N", 0.1303, 0.0248, 0.9064], ["Lu", 0.5986, 0.9109, 0.8824], ["O", 0.9864, 0.0068, 0.6057], ["O", 0.1733, 0.4955, 0.7329], ["Lu", 0.5724, 0.0718, 0.7578], ["Sr", 0.9199, 0.4549, 0.8694], ["Sr", 0.8982, 0.3095, 0.7279], ["O", 0.006, 0.5643, 0.7835], ["O", 0.8426, 0.681, 0.9647], ["Sr", 0.7926, 0.1017, 0.9497], ["O", 0.6809, 0.8468, 0.9657], ["O", 0.0384, 0.7575, 0.6699], ["Sr", 0.2116, 0.9819, 0.7016], ["Sr", 0.7952, 0.3251, 0.6437], ["Lu", 0.6086, 0.7587, 0.7429], ["O", 0.5834, 0.5286, 0.6617], ["O", 0.8527, 0.4744, 0.7005], ["Sr", 0.8019, 0.6681, 0.6882], ["N", 0.7441, 0.2723, 0.8375], ["Lu", 0.7895, 0.3911, 0.796], ["O", 0.4491, 0.8163, 0.7577], ["O", 0.1392, 0.4213, 0.873], ["O", 0.6679, 0.3038, 0.7586], ["Lu", 0.2181, 0.6738, 0.7579], ["Sr", 0.131, 0.2348, 0.6634], ["O", 0.602, 0.8021, 0.6992], ["Sr", 0.7937, 0.7679, 0.824], ["Lu", 0.7816, 0.1066, 0.8206], ["O", 0.248, 0.9769, 0.8332], ["Lu", 0.6691, 0.6765, 0.6271], ["O", 0.839, 0.8721, 0.6581], ["Sr", 0.2681, 0.1873, 0.9468], ["N", 0.6033, 0.063, 0.6567], ["O", 0.6255, 0.3071, 0.9665], ["Lu", 0.0988, 0.6281, 0.6919], ["N", 0.3451, 0.6713, 0.9617], ["O", 0.2202, 0.0638, 0.6535], ["Lu", 0.2411, 0.3371, 0.7359], ["O", 0.8459, 0.6848, 0.6061], ["Sr", 0.7898, 0.4781, 0.9382], ["O", 0.1637, 0.3218, 0.9648], ["O", 0.1711, 0.8506, 0.6046], ["Sr", 0.8914, 0.6809, 0.7572], ["Sr", 0.3767, 0.8965, 0.6337], ["O", 0.8313, 0.1838, 0.6055], ["N", 0.0271, 0.6921, 0.851], ["O", 0.4542, 0.0777, 0.7221], ["Sr", 0.4269, 0.2982, 0.6325], ["O", 0.636, 0.3192, 0.6064], ["Lu", 0.4741, 0.4354, 0.7919], ["O", 0.0235, 0.8927, 0.793], ["O", 0.7881, 0.0727, 0.9034], ["O", 0.8743, 0.233, 0.7831], ["O", 0.5066, 0.5061, 0.6038], ["O", 0.4967, 0.5258, 0.7472], ["Sr", 0.9361, 0.0394, 0.7654], ["O", 0.2701, 0.7003, 0.8064], ["Lu", 0.0168, 0.8494, 0.9371], ["Sr", 0.0098, 0.1458, 0.8796], ["O", 0.0394, 0.1503, 0.7209], ["O", 0.4333, 0.5687, 0.8191], ["O", 0.3312, 0.6859, 0.6045], ["O", 0.5456, 0.0305, 0.8027], ["O", 0.0088, 0.138, 0.8286], ["Lu", 0.4858, 0.1125, 0.8395], ["O", 0.4114, 0.2746, 0.8294], ["O", 0.3367, 0.32, 0.6992], ["O", 0.1825, 0.8821, 0.9659], ["N", 0.6414, 0.8407, 0.6075], ["Lu", 0.8373, 0.9889, 0.6989], ["O", 0.5293, 0.0128, 0.9657], ["N", 0.9535, 0.4336, 0.9626], ["O", 0.7098, 0.5414, 0.7981], ["Lu", 0.5062, 0.8019, 0.8047], ["Sr", 0.1205, 0.3996, 0.8056], ["Lu", 0.5219, 0.6684, 0.9423], ["O", 0.1196, 0.752, 0.7315], ["Lu", 0.0392, 0.8849, 0.6343], ["O", 0.0049, 0.0116, 0.9655], ["Sr", 0.351, 0.8709, 0.9322], ["Lu", 0.1839, 0.1147, 0.812], ["Sr", 0.5641, 0.3392, 0.7149], ["Sr", 0.4032, 0.5775, 0.6848], ["Lu", 0.1737, 0.8894, 0.8767]]}, "structure_after_r2scan": {"lattice_angstrom": [[9.228, 5.328, 0.0], [-9.228, 5.328, 0.0], [0.0, 0.0, 48.031]], "sites_fractional": [["Si", 0.9938, 0.4956, 0.5718], ["Si", 0.161, 0.8298, 0.5706], ["Si", 0.9936, 0.9976, 0.5722], ["Si", 0.1712, 0.3318, 0.5746], ["Si", 0.3305, 0.6677, 0.5709], ["Si", 0.3303, 0.1678, 0.5628], ["Si", 0.4991, 0.5031, 0.5707], ["Si", 0.6634, 0.834, 0.5729], ["Si", 0.504, 0.0009, 0.563], ["Si", 0.6611, 0.3304, 0.573], ["Si", 0.8346, 0.6677, 0.5715], ["Si", 0.8364, 0.1682, 0.5721], ["C", 0.1623, 0.6648, 0.5577], ["C", 0.3333, 0.9995, 0.5576], ["C", 0.1623, 0.1637, 0.5578], ["C", 0.3327, 0.5012, 0.5581], ["C", 0.4973, 0.8319, 0.5569], ["C", 0.4986, 0.3339, 0.5573], ["C", 0.6674, 0.6682, 0.5579], ["C", 0.8305, 0.0002, 0.5581], ["C", 0.6687, 0.1694, 0.5577], ["C", 0.8281, 0.4968, 0.5587], ["C", 0.9987, 0.8341, 0.5575], ["C", 0.0023, 0.333, 0.5586], ["Si", 0.1645, 0.6648, 0.5187], ["Si", 0.3327, 0.9991, 0.5167], ["Si", 0.1649, 0.1667, 0.5179], ["Si", 0.3324, 0.5002, 0.519], ["Si", 0.5001, 0.8323, 0.5175], ["Si", 0.5006, 0.3346, 0.5176], ["Si", 0.6674, 0.6678, 0.5189], ["Si", 0.833, 0.9995, 0.519], ["Si", 0.6685, 0.1679, 0.5178], ["Si", 0.8323, 0.4993, 0.5191], ["Si", 0.9985, 0.8325, 0.5186], ["Si", 0.0014, 0.3335, 0.5194], ["C", 0.1667, 0.5, 0.5051], ["C", 0.3333, 0.8333, 0.5051], ["C", 0.1667, 1.0, 0.5051], ["C", 0.3333, 0.3333, 0.5051], ["C", 0.5, 0.6667, 0.5051], ["C", 0.5, 0.1667, 0.5051], ["C", 0.6667, 0.5, 0.5051], ["C", 0.8333, 0.8333, 0.5051], ["C", 0.6667, 1.0, 0.5051], ["C", 0.8333, 0.3333, 0.5051], ["C", 0.0, 0.6667, 0.5051], ["C", 0.0, 0.1667, 0.5051], ["Si", 0.1667, 0.5, 0.4657], ["Si", 0.3333, 0.8333, 0.4657], ["Si", 0.1667, 1.0, 0.4657], ["Si", 0.3333, 0.3333, 0.4657], ["Si", 0.5, 0.6667, 0.4657], ["Si", 0.5, 0.1667, 0.4657], ["Si", 0.6667, 0.5, 0.4657], ["Si", 0.8333, 0.8333, 0.4657], ["Si", 0.6667, 1.0, 0.4657], ["Si", 0.8333, 0.3333, 0.4657], ["Si", 0.0, 0.6667, 0.4657], ["Si", 0.0, 0.1667, 0.4657], ["C", 0.1667, 0.6667, 0.4526], ["C", 0.3333, 0.0, 0.4526], ["C", 0.1667, 0.1667, 0.4526], ["C", 0.3333, 0.5, 0.4526], ["C", 0.5, 0.8333, 0.4526], ["C", 0.5, 0.3333, 0.4526], ["C", 0.6667, 0.6667, 0.4526], ["C", 0.8333, 0.0, 0.4526], ["C", 0.6667, 0.1667, 0.4526], ["C", 0.8333, 0.5, 0.4526], ["C", 0.0, 0.8333, 0.4526], ["C", 0.0, 0.3333, 0.4526], ["Si", 0.1667, 0.6667, 0.4133], ["Si", 0.3333, 0.0, 0.4133], ["Si", 0.1667, 0.1667, 0.4133], ["Si", 0.3333, 0.5, 0.4133], ["Si", 0.5, 0.8333, 0.4133], ["Si", 0.5, 0.3333, 0.4133], ["Si", 0.6667, 0.6667, 0.4133], ["Si", 0.8333, 0.0, 0.4133], ["Si", 0.6667, 0.1667, 0.4133], ["Si", 0.8333, 0.5, 0.4133], ["Si", 0.0, 0.8333, 0.4133], ["Si", 0.0, 0.3333, 0.4133], ["C", 1.0, 0.5, 0.4003], ["C", 0.1667, 0.8333, 0.4003], ["C", 0.0, 0.0, 0.4003], ["C", 0.1667, 0.3333, 0.4003], ["C", 0.3333, 0.6667, 0.4003], ["C", 0.3333, 0.1667, 0.4003], ["C", 0.5, 0.5, 0.4003], ["C", 0.6667, 0.8333, 0.4003], ["C", 0.5, 1.0, 0.4003], ["C", 0.6667, 0.3333, 0.4003], ["C", 0.8333, 0.6667, 0.4003], ["C", 0.8333, 0.1667, 0.4003], ["Si", 1.0, 0.5, 0.3609], ["Si", 0.1667, 0.8333, 0.3609], ["Si", 0.0, 0.0, 0.3609], ["Si", 0.1667, 0.3333, 0.3609], ["Si", 0.3333, 0.6667, 0.3609], ["Si", 0.3333, 0.1667, 0.3609], ["Si", 0.5, 0.5, 0.3609], ["Si", 0.6667, 0.8333, 0.3609], ["Si", 0.5, 1.0, 0.3609], ["Si", 0.6667, 0.3333, 0.3609], ["Si", 0.8333, 0.6667, 0.3609], ["Si", 0.8333, 0.1667, 0.3609], ["C", 0.1667, 0.6667, 0.3477], ["C", 0.3333, 0.0, 0.3477], ["C", 0.1667, 0.1667, 0.3477], ["C", 0.3333, 0.5, 0.3477], ["C", 0.5, 0.8333, 0.3477], ["C", 0.5, 0.3333, 0.3477], ["C", 0.6667, 0.6667, 0.3477], ["C", 0.8333, 0.0, 0.3477], ["C", 0.6667, 0.1667, 0.3477], ["C", 0.8333, 0.5, 0.3477], ["C", 0.0, 0.8333, 0.3477], ["C", 0.0, 0.3333, 0.3477], ["H", 0.1667, 0.6667, 0.3255], ["H", 0.3333, 0.0, 0.3255], ["H", 0.1667, 0.1667, 0.3255], ["H", 0.3333, 0.5, 0.3255], ["H", 0.5, 0.8333, 0.3255], ["H", 0.5, 0.3333, 0.3255], ["H", 0.6667, 0.6667, 0.3255], ["H", 0.8333, 0.0, 0.3255], ["H", 0.6667, 0.1667, 0.3255], ["H", 0.8333, 0.5, 0.3255], ["H", 0.0, 0.8333, 0.3255], ["H", 0.0, 0.3333, 0.3255], ["Si", 0.9891, 0.4873, 0.9957], ["Si", 0.1691, 0.8373, 0.9991], ["Si", 0.0019, 0.9992, 0.9987], ["Si", 0.1691, 0.3355, 0.9982], ["Si", 0.3345, 0.6673, 0.9962], ["Si", 0.3371, 0.1655, 0.0092], ["Si", 0.4962, 0.4952, 0.999], ["Si", 0.6659, 0.8324, 0.9992], ["Si", 0.5107, 0.0005, 0.9987], ["Si", 0.6615, 0.3296, 0.9989], ["Si", 0.8342, 0.6672, 0.9984], ["Si", 0.8378, 0.1731, 0.0093], ["C", 0.1634, 0.6645, 0.01], ["C", 0.3401, 0.9991, 0.0132], ["C", 0.1678, 0.1662, 0.0126], ["C", 0.3329, 0.4998, 0.0122], ["C", 0.501, 0.8323, 0.0128], ["C", 0.5009, 0.3343, 0.0145], ["C", 0.6661, 0.665, 0.0119], ["C", 0.8353, 0.0013, 0.0126], ["C", 0.6684, 0.1688, 0.0141], ["C", 0.8299, 0.4982, 0.0118], ["C", 0.0005, 0.834, 0.0126], ["C", 0.0067, 0.336, 0.014], ["Si", 0.1651, 0.6656, 0.0504], ["Si", 0.3345, 0.9983, 0.053], ["Si", 0.1665, 0.1669, 0.0529], ["Si", 0.3333, 0.5007, 0.0514], ["Si", 0.4994, 0.8321, 0.0516], ["Si", 0.5011, 0.3352, 0.0535], ["Si", 0.6655, 0.6658, 0.0515], ["Si", 0.8331, 0.9988, 0.0529], ["Si", 0.6664, 0.1671, 0.0533], ["Si", 0.8333, 0.5003, 0.0512], ["Si", 0.9997, 0.8324, 0.0518], ["Si", 0.0027, 0.3359, 0.0531], ["C", 0.1667, 0.5, 0.0654], ["C", 0.3333, 0.8333, 0.0654], ["C", 0.1667, 1.0, 0.0654], ["C", 0.3333, 0.3333, 0.0654], ["C", 0.5, 0.6667, 0.0654], ["C", 0.5, 0.1667, 0.0654], ["C", 0.6667, 0.5, 0.0654], ["C", 0.8333, 0.8333, 0.0654], ["C", 0.6667, 1.0, 0.0654], ["C", 0.8333, 0.3333, 0.0654], ["C", 0.0, 0.6667, 0.0654], ["C", 0.0, 0.1667, 0.0654], ["Si", 0.1667, 0.5, 0.1048], ["Si", 0.3333, 0.8333, 0.1048], ["Si", 0.1667, 1.0, 0.1048], ["Si", 0.3333, 0.3333, 0.1048], ["Si", 0.5, 0.6667, 0.1048], ["Si", 0.5, 0.1667, 0.1048], ["Si", 0.6667, 0.5, 0.1048], ["Si", 0.8333, 0.8333, 0.1048], ["Si", 0.6667, 1.0, 0.1048], ["Si", 0.8333, 0.3333, 0.1048], ["Si", 0.0, 0.6667, 0.1048], ["Si", 0.0, 0.1667, 0.1048], ["C", 0.1667, 0.6667, 0.118], ["C", 0.3333, 0.0, 0.118], ["C", 0.1667, 0.1667, 0.118], ["C", 0.3333, 0.5, 0.118], ["C", 0.5, 0.8333, 0.118], ["C", 0.5, 0.3333, 0.118], ["C", 0.6667, 0.6667, 0.118], ["C", 0.8333, 0.0, 0.118], ["C", 0.6667, 0.1667, 0.118], ["C", 0.8333, 0.5, 0.118], ["C", 0.0, 0.8333, 0.118], ["C", 0.0, 0.3333, 0.118], ["Si", 0.1667, 0.6667, 0.1573], ["Si", 0.3333, 0.0, 0.1573], ["Si", 0.1667, 0.1667, 0.1573], ["Si", 0.3333, 0.5, 0.1573], ["Si", 0.5, 0.8333, 0.1573], ["Si", 0.5, 0.3333, 0.1573], ["Si", 0.6667, 0.6667, 0.1573], ["Si", 0.8333, 0.0, 0.1573], ["Si", 0.6667, 0.1667, 0.1573], ["Si", 0.8333, 0.5, 0.1573], ["Si", 0.0, 0.8333, 0.1573], ["Si", 0.0, 0.3333, 0.1573], ["C", 1.0, 0.5, 0.1703], ["C", 0.1667, 0.8333, 0.1703], ["C", 0.0, 0.0, 0.1703], ["C", 0.1667, 0.3333, 0.1703], ["C", 0.3333, 0.6667, 0.1703], ["C", 0.3333, 0.1667, 0.1703], ["C", 0.5, 0.5, 0.1703], ["C", 0.6667, 0.8333, 0.1703], ["C", 0.5, 1.0, 0.1703], ["C", 0.6667, 0.3333, 0.1703], ["C", 0.8333, 0.6667, 0.1703], ["C", 0.8333, 0.1667, 0.1703], ["Si", 1.0, 0.5, 0.2097], ["Si", 0.1667, 0.8333, 0.2097], ["Si", 0.0, 0.0, 0.2097], ["Si", 0.1667, 0.3333, 0.2097], ["Si", 0.3333, 0.6667, 0.2097], ["Si", 0.3333, 0.1667, 0.2097], ["Si", 0.5, 0.5, 0.2097], ["Si", 0.6667, 0.8333, 0.2097], ["Si", 0.5, 1.0, 0.2097], ["Si", 0.6667, 0.3333, 0.2097], ["Si", 0.8333, 0.6667, 0.2097], ["Si", 0.8333, 0.1667, 0.2097], ["C", 0.1667, 0.6667, 0.2228], ["C", 0.3333, 0.0, 0.2228], ["C", 0.1667, 0.1667, 0.2228], ["C", 0.3333, 0.5, 0.2228], ["C", 0.5, 0.8333, 0.2228], ["C", 0.5, 0.3333, 0.2228], ["C", 0.6667, 0.6667, 0.2228], ["C", 0.8333, 0.0, 0.2228], ["C", 0.6667, 0.1667, 0.2228], ["C", 0.8333, 0.5, 0.2228], ["C", 0.0, 0.8333, 0.2228], ["C", 0.0, 0.3333, 0.2228], ["H", 0.1667, 0.6667, 0.2451], ["H", 0.3333, 0.0, 0.2451], ["H", 0.1667, 0.1667, 0.2451], ["H", 0.3333, 0.5, 0.2451], ["H", 0.5, 0.8333, 0.2451], ["H", 0.5, 0.3333, 0.2451], ["H", 0.6667, 0.6667, 0.2451], ["H", 0.8333, 0.0, 0.2451], ["H", 0.6667, 0.1667, 0.2451], ["H", 0.8333, 0.5, 0.2451], ["H", 0.0, 0.8333, 0.2451], ["H", 0.0, 0.3333, 0.2451], ["N", 0.417, 0.928, 0.8781], ["Lu", 0.7624, 0.007, 0.6352], ["O", 0.8901, 0.1423, 0.6706], ["N", 0.6581, 0.8668, 0.8416], ["O", 0.8401, 0.8068, 0.7284], ["N", 0.2444, 0.2451, 0.7784], ["O", 0.7068, 0.816, 0.783], ["Lu", 0.5303, 0.9413, 0.6952], ["N", 0.1878, 0.328, 0.6094], ["N", 0.4835, 0.6593, 0.8991], ["O", 0.3266, 0.7721, 0.6827], ["O", 0.7224, 0.0275, 0.7297], ["O", 0.9873, 0.4894, 0.6057], ["O", 0.092, 0.7118, 0.9149], ["Lu", 0.1667, 0.4987, 0.6248], ["Sr", 0.4086, 0.4291, 0.8639], ["Sr", 0.1547, 0.4996, 0.9316], ["Sr", 0.2969, 0.6536, 0.8599], ["Lu", 0.1153, 0.7395, 0.8133], ["O", 0.1544, 0.4668, 0.6674], ["O", 0.4888, 0.4737, 0.9652], ["N", 0.1435, 0.0172, 0.9061], ["Lu", 0.6061, 0.8909, 0.8826], ["O", 0.9894, 0.0004, 0.6056], ["O", 0.1805, 0.4744, 0.7328], ["Lu", 0.5755, 0.0457, 0.7579], ["Sr", 0.9197, 0.4175, 0.8698], ["Sr", 0.9037, 0.2913, 0.7289], ["O", 0.009, 0.5383, 0.7827], ["O", 0.8435, 0.6778, 0.9642], ["Sr", 0.808, 0.0966, 0.9489], ["O", 0.6828, 0.8444, 0.9655], ["O", 0.0428, 0.7352, 0.6676], ["Sr", 0.2139, 0.9678, 0.7023], ["Sr", 0.7959, 0.3129, 0.6449], ["Lu", 0.6125, 0.734, 0.7428], ["O", 0.587, 0.513, 0.6617], ["O", 0.8557, 0.4514, 0.6992], ["Sr", 0.8067, 0.648, 0.6877], ["N", 0.7458, 0.2456, 0.8372], ["Lu", 0.794, 0.3661, 0.7959], ["O", 0.4535, 0.7912, 0.7574], ["O", 0.1473, 0.3972, 0.8737], ["O", 0.6733, 0.2788, 0.7585], ["Lu", 0.2206, 0.652, 0.7578], ["Sr", 0.1313, 0.2177, 0.6628], ["O", 0.6064, 0.7845, 0.6988], ["Sr", 0.7957, 0.741, 0.8243], ["Lu", 0.7845, 0.0809, 0.8204], ["O", 0.2533, 0.9487, 0.833], ["Lu", 0.6705, 0.6668, 0.6276], ["O", 0.8393, 0.8527, 0.6573], ["Sr", 0.2701, 0.1907, 0.9458], ["N", 0.5974, 0.0485, 0.656], ["O", 0.622, 0.3052, 0.9666], ["Lu", 0.1015, 0.6093, 0.6919], ["N", 0.3479, 0.671, 0.9613], ["O", 0.2233, 0.0451, 0.6528], ["Lu", 0.2488, 0.3151, 0.7354], ["O", 0.8465, 0.6789, 0.6055], ["Sr", 0.7872, 0.4725, 0.9378], ["O", 0.1609, 0.3195, 0.9647], ["O", 0.1734, 0.8491, 0.6037], ["Sr", 0.895, 0.661, 0.758], ["Sr", 0.3601, 0.8822, 0.6363], ["O", 0.8274, 0.173, 0.6055], ["N", 0.0324, 0.6637, 0.8525], ["O", 0.4548, 0.0542, 0.7227], ["Sr", 0.4362, 0.2897, 0.6348], ["O", 0.6352, 0.3087, 0.6061], ["Lu", 0.479, 0.4078, 0.7921], ["O", 0.0259, 0.8649, 0.7933], ["O", 0.7945, 0.0653, 0.9024], ["O", 0.8804, 0.2083, 0.7828], ["O", 0.5078, 0.4949, 0.604], ["O", 0.5035, 0.5002, 0.7462], ["Sr", 0.9419, 0.0167, 0.7652], ["O", 0.273, 0.6729, 0.8064], ["Lu", 0.0239, 0.8443, 0.937], ["Sr", 0.0141, 0.1252, 0.8787], ["O", 0.0463, 0.1284, 0.7201], ["O", 0.4363, 0.5396, 0.8192], ["O", 0.3283, 0.6806, 0.6046], ["O", 0.5498, 0.0026, 0.8028], ["O", 0.0164, 0.1155, 0.8278], ["Lu", 0.4912, 0.0863, 0.8395], ["O", 0.4166, 0.2484, 0.829], ["O", 0.3414, 0.296, 0.6978], ["O", 0.1889, 0.8833, 0.9661], ["N", 0.6412, 0.8285, 0.6072], ["Lu", 0.8417, 0.9702, 0.6989], ["O", 0.5392, 0.015, 0.9659], ["N", 0.9514, 0.43, 0.9626], ["O", 0.7152, 0.5166, 0.7978], ["Lu", 0.5103, 0.7746, 0.8048], ["Sr", 0.1278, 0.3746, 0.8047], ["Lu", 0.5248, 0.6606, 0.9429], ["O", 0.1209, 0.7289, 0.731], ["Lu", 0.0353, 0.8703, 0.634], ["O", 0.0072, 0.0091, 0.965], ["Sr", 0.3622, 0.8768, 0.9327], ["Lu", 0.1887, 0.087, 0.8118], ["Sr", 0.5679, 0.317, 0.7157], ["Sr", 0.4056, 0.5595, 0.6856], ["Lu", 0.1803, 0.869, 0.8771]]}, "definitions": "The barrier for holes is the channel's valence edge less the insulator's, and that for electrons is the insulator's conduction edge less the channel's. By our own rule, the glass's valence edge passes over one filled level for every 20 anions, which in oxides usually puts it 0.2 to 0.7 eV under the highest, and with nitrogen can put it further. Its conduction edge passes over up to as many empty levels that are spread over fewer than ten atoms.", "run_times": ["r²SCAN and HSE06 on the channel's crystal (8 atoms): 8 s on 16 vCPUs (Intel Xeon).", "melt, quench and vibrations of the glass with PET-MAD, 6 runs (98 atoms): 769 to 1,859 s each on 4 vCPUs (AMD EPYC, Intel Xeon).", "r²SCAN relaxation of the glass in the DFT code, 6 runs (98 atoms): 240 to 735 s each on 16 vCPUs (AMD EPYC).", "levels of the glass in the DFT code, once with HSE06 and twice with dielectric-dependent PBE0, 6 runs (98 atoms): 498 to 1,019 s each on 16 vCPUs (AMD EPYC, Intel Xeon).", "melt and quench of the insulator on the channel with PET-MAD, 10 runs (273 atoms): 699 to 1,386 s each on 16 vCPUs (AMD EPYC, Intel Xeon).", "r²SCAN relaxation of the stack in the DFT code, 10 runs (369 atoms): 348 to 1,067 s each on 16 vCPUs (AMD EPYC, Intel Xeon)."]}